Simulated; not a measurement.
{"formula": "Sr5O4", "space_group": "I4/m", "property": "band gap under pressure", "method": {"name": "r²SCAN, from cells of slightly less and more volume with the shape and atoms relaxed, at 0 K", "program": "dft", "known_error": "In our tests of r²SCAN on nine mostly stiff crystals without moments, the gap's dE/d ln V was on average 1.0 eV from the measured one and its dE/dP 7 meV per GPa, though a soft crystal's error per GPa can be many times that."}, "caution": "Some of these results are doubtful; see the notes after them.", "structure": {"cell": {"a": 8.327, "c": 5.234}, "sites": [["Sr", "2a", 0, 0, 0], ["Sr", "8h", 0.1888, 0.3902, 0], ["O", "8h", 0.1012, 0.6986, 0]], "relaxed_in": "r²SCAN", "starting_structure": "a calculated one from the Alexandria database"}, "values": {"gap_slope_with_pressure_meV_per_GPa": -52.5, "gap_slope_with_log_volume_eV": 3.52, "least_direct_gap_slope_with_log_volume_eV": 0.43, "hydrostatic_bulk_modulus_GPa": 66.9}, "ground_state": {"method": "r²SCAN", "program": "dft", "energy_above_hull_meV_per_atom": 94, "band_gap_eV": 0.09, "magnetic_order": "none"}, "notes_on_the_results": {"notes": ["With 1% less and more volume (steps of 0.01 in ln V), and the shape and atoms relaxed, the pressure changes by +0.68 and −0.66 GPa, which is a bulk modulus of 66.9 GPa. Each 1% of volume changes a by 0.35% and c by 0.30%.", "The r²SCAN gap changes by −35 meV when squeezed and by +35 meV when stretched, so dE/d ln V is 3.52 eV and dE/dP is −52.5 meV per GPa.", "The least direct gap changes by −4 meV when squeezed and by +4 meV when stretched, so its dE/d ln V is 0.43 eV and its dE/dP is −6.5 meV per GPa.", "A slope of under 1 eV in the volume is within the method's error, so even its sign is unsure.", "The remaining notes are on the crystal's structure and ground state.", "In r²SCAN, a gap as narrow as this crystal's is often half the real one, or less."]}, "run_times": {"this_property": ["r²SCAN relaxation in a fixed cell, 5 runs (9 atoms, 500 k-points): from 8 s (1 step) to 15 s (4 steps) on 16 vCPUs (AMD EPYC), summing to 51 s.", "r²SCAN single point with band energies, 2 runs (9 atoms, 256 k-points, bands at 192 k-points): 11 to 12 s each on 16 vCPUs (AMD EPYC).", "r²SCAN single point with band energies (9 atoms, 160 k-points, bands at 108 k-points): 18 s on 4 vCPUs (AMD EPYC).", "Together these used 21 vCPU-minutes."]}}